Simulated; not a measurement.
{"formula": "LiY4AgO8", "space_group": "Cmmm", "property": "band gap", "method": {"name": "HSE06, without phonons or spin–orbit coupling, but for the values that name the coupling", "program": "dft", "known_error": "In our one test on a compound with trivalent Cu, Ag or Au, the mixed-valent AgO, HSE06's gap was a few tenths of an eV narrower than the measured one, though it often overstates other metals' gaps between d levels."}, "notes": ["If this gap lies between the filled and the empty d levels of Ag, excitations within that shell can absorb light far below it.", "HSE06's band edges were sought on its k-mesh, at points where the ground state's bands lie at or near their edges, and where its own levels pointed to a narrower gap. So a place that symmetry doesn't fix is usually taken from those bands, and is only rough.", "Coordinates of k are in the reciprocal axes of the conventional cell."], "values": {"band_gap_eV": 2.65, "gap_type": "indirect", "valence_top_at": "Γ", "conduction_bottom_at": "zone-boundary point k = (0.5, 0.5, 0.5)", "least_direct_gap_eV": 2.78, "least_direct_gap_at": "near k = (0.54, 0, 0.49)", "band_gap_with_spin_orbit_eV": 2.66}, "structure": {"cell": {"a": 5.505, "b": 11.557, "c": 5.505}, "sites": [["Li", "2a", 0, 0, 0], ["Ag", "2c", 0.5, 0, 0.5], ["Y", "4i", 0, 0.3484, 0], ["Y", "4j", 0, 0.1515, 0.5], ["O", "8m", 0.25, 0.25, 0.2501], ["O", "8o", 0.2475, 0, 0.2475]], "relaxed_in": "r²SCAN", "starting_structure": "a guess, made by putting other elements into a structure that a learned potential had relaxed, and scaling its cell"}, "ground_state": {"method": "r²SCAN", "program": "dft", "energy_above_hull_meV_per_atom": 51, "band_gap_eV": 1.53, "magnetic_order": "none"}, "notes_on_the_results": {"notes": ["The gap with spin–orbit coupling is HSE06's, plus the 0.01 eV that the coupling adds to the gap in r²SCAN on this structure.", "In hindsight, the test on AgO probably shows no error of HSE06's."]}, "run_times": {"this_property": ["HSE06 single point with band energies (14 atoms, 48 k-points, bands at 3 k-points): 28 s on 16 vCPUs (Intel Xeon).", "r²SCAN+SOC single point with band energies (14 atoms, 48 k-points, with a search for the band edges over many further k-points): 10 s on 16 vCPUs (Intel Xeon).", "Together these used 10 vCPU-minutes.", "Of these, the runs added for a study of the band edges with spin–orbit coupling (methods run: r²SCAN+SOC) used 2.7 vCPU-minutes.", "A calculation may also rest on runs that weren't added for it."]}}